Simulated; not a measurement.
{"formula": "Ba3Ag2Ge2", "space_group": "C2/m", "property": "electric field gradients and quadrupole couplings", "method": {"name": "r²SCAN", "program": "dft", "known_error": "In our tests on 74 crystals, 83 quadrupole couplings of various elements lay typically 10% from the measured ones, and within 25% four times in five, though small ones can be far off."}, "notes": ["The gradients are for atoms at rest. Vzz is the tensor's principal value of largest size. A coupling is the size of eQVzz/h, for the isotope's tabulated quadrupole moment Q (Stone, IAEA, INDC(NDS)-0833, 2021). A site's number counts its element's sites in the structure's order."], "caution": "Some of these results are doubtful; see the notes after them.", "structure": {"cell": {"a": 12.004, "b": 4.949, "c": 8.024, "beta": 109.62}, "sites": [["Ba", "2a", 0, 0, 0], ["Ba", "4i", 0.1766, 0, 0.6312], ["Ag", "4i", 0.3124, 0, 0.0781], ["Ge", "4i", 0.4778, 0, 0.6462]], "relaxed_in": "r²SCAN", "starting_structure": "a calculated one from the Alexandria database"}, "values": {"sites": {"Ba1": {"Vzz_1e21_V_per_m2": -4.79, "asymmetry": 0.29, "Vzz_axis": "at 53° to its shortest bond (to Ag)", "isotope": "137Ba", "quadrupole_coupling_size_MHz": 27.3, "highest_NQR_line_MHz": 13.9}, "Ba2": {"Vzz_1e21_V_per_m2": 4.95, "asymmetry": 0.96, "Vzz_axis": "at 57° to its shortest bond (to Ag)", "isotope": "137Ba", "quadrupole_coupling_size_MHz": 28.3, "highest_NQR_line_MHz": 16.2}, "Ag": {"Vzz_1e21_V_per_m2": 16.0, "asymmetry": 0.52}, "Ge": {"Vzz_1e21_V_per_m2": 6.87, "asymmetry": 0.78, "isotope": "73Ge", "quadrupole_coupling_size_MHz": 32.6, "highest_NQR_line_MHz": 5.15}}}, "ground_state": {"method": "r²SCAN", "program": "dft", "energy_above_hull_meV_per_atom": 56, "magnetic_order": "none"}, "notes_on_the_results": {"notes": ["At Ag and Ge, a coarser mesh of k-points may change the gradient by up to a quarter, or by 0.04 × 10²¹ V/m² where it is small.", "Where the asymmetry is near 1, Vzz's sign and axis say little."]}, "run_times": {"this_property": ["r²SCAN single point with electric field gradients, 2 runs (7 atoms): 17 s (864 k-points) and 33 s (1,920 k-points) on 16 vCPUs (AMD EPYC)."]}}